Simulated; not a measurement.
{"formula": "Rb2TlMn2F7", "space_group": "I4/mmm", "property": "relaxed structure and formation energy", "method": {"name": "r²SCAN+U (U = 1.7 eV on Mn)", "program": "our DFT code", "known_error": "On oxides and halides with a U in our tests, it missed measured formation enthalpies by 0.03 eV per atom and volumes by 1% on average. Its competing phases and elements may have used any of our builds. Put on one zero, their energies agreed within 0.13 meV per atom in nine of ten, but about one magnetic run in fifty ended in another state."}, "notes": ["A learned potential took the relaxation's first steps, and DFT finished it. No distortion of lower symmetry was looked for, except any that an order of spins or orbitals brings, so the crystal may be unstable against one.", "The values with spin–orbit coupling rest on a further run, with no atom moved and the spins started along c. All the others leave it out. In our tests on six compounds, our DFT code and VASP differed by 0.01 eV per atom on average in the coupling's effect on the formation energy.", "The hull is built from a list of measured and predicted phases of these elements, in the same method. Most of those were relaxed by a learned potential and then loosely by DFT, which in a few left the potential's cell as it was.", "The energies of the metals with a U, and of O₂, F₂ and Cl₂, each have a shift that is fitted to measured formation enthalpies.", "In our tests on fluorides of Cr and Co, the method favoured the metal's higher valence by about 0.2 eV per metal atom, which bears on the energy above the hull.", "A label such as F1 counts that element's sites, in the structure's order.", "The formation energy is relative to bcc Rb, hcp Tl, Mn's fitted energy and F₂'s fitted energy.", "Our list of phases has no other structure of this formula, so none was compared.", "Its gap is called direct or indirect in the zone of the magnetic cell, which is twice as large as the crystal's primitive cell and folds its bands.", "In our tests on five chlorides and bromides, the gap in r²SCAN with a U was up to 1.5 eV too narrow. We have tested no fluoride, whose gap may be several eV too narrow.", "With spin–orbit coupling a gap in r²SCAN+U is usually too narrow, so it needn't be nearer the real one than the gap without.", "r²SCAN+U can choose the wrong magnetic order, or give one to a crystal that really has none."], "values": {"formation_energy_eV_per_atom": -2.829, "energy_above_hull_meV_per_atom": 22, "band_gap_eV": 3.8, "gap_is_direct": false, "least_direct_gap_eV": 3.83, "density_g_per_cm3": 5.12, "volume_Å3_per_atom": 16.7, "magnetic_order": "antiferromagnetic", "kind_of_order_is_decided_in_this_method": true, "net_moment_μB_per_formula_unit": 0.0, "formation_energy_with_spin_orbit_eV_per_atom": -2.812, "band_gap_with_spin_orbit_eV": 3.49, "dimensions_of_bonding": 3, "is_polar": false, "nearest_neighbours_Å": {"Mn–F": 2.1, "Rb–F": 2.79, "Tl–F": 3.0}, "neighbours": {"Rb": "9 F (1 at 2.79, 4 at 2.92 and 4 at 3.00 Å)", "Tl": "12 F at 3.00 Å [TlF₁₂ cuboctahedron]", "Mn": "6 F (1 at 2.10, 4 at 2.12 and 1 at 2.13 Å) [MnF₆ octahedron]", "F1": "2 Mn at 2.13 Å (180° apart) and 4 Tl at 3.00 Å", "F2": "1 Mn at 2.10 Å and 5 Rb (1 at 2.79 and 4 at 3.00 Å)", "F3": "2 Mn at 2.12 Å (180° apart), 2 Rb at 2.92 Å and 2 Tl at 3.00 Å"}, "shortest_distances_of_other_pairs_Å": {"Rb–Mn": 3.61, "Tl–Mn": 3.68}, "lowest_mixture_of_other_formulas": [{"formula": "RbMnF3", "space_group": "Pm-3m", "share_of_atoms": 0.833, "formation_energy_eV_per_atom": -3.043, "structure_is_from": "the Materials Project"}, {"formula": "TlF", "space_group": "Pbcm", "share_of_atoms": 0.167, "formation_energy_eV_per_atom": -1.893, "structure_is_from": "the Materials Project"}], "energy_above_that_mixture_meV_per_atom": 22}, "structure": {"cell": {"a": 4.238, "c": 22.319}, "sites": [["Rb", "4e", 0, 0, 0.1855], ["Tl", "2a", 0, 0, 0], ["Mn", "4e", 0, 0, 0.4045], ["F", "2b", 0, 0, 0.5], ["F", "4e", 0, 0, 0.3103], ["F", "8g", 0, 0.5, 0.0953]], "relaxed_in": "r²SCAN+U (U = 1.7 eV on Mn)", "before_relaxation": {"source": "a calculated one from the Alexandria database", "space_group": "I4/mmm", "cell": {"a": 4.308, "c": 22.679}, "sites": [["Rb", "4e", 0, 0, 0.186], ["Tl", "2a", 0, 0, 0], ["Mn", "4e", 0, 0, 0.4043], ["F", "2b", 0, 0, 0.5], ["F", "4e", 0, 0, 0.3101], ["F", "8g", 0, 0.5, 0.0957]]}}, "notes_on_the_results": {"notes": ["Through its 12 F, Tl shares faces with 4 Tl and 8 Mn, and corners with 4 Tl. Through its 6 F, Mn shares faces with 4 Tl, and corners with 5 Mn (Mn–F–Mn 180°). That count leaves out Rb.", "Occupations of the d shells' natural orbitals, out of 1 for each spin, with U = 1.7 eV on Mn: Mn, majority 1.00 × 3, 0.99 × 2 and minority 0.08, 0.07, 0.03 × 2, 0.02."]}, "run_times": {"relaxation_and_ground_state": ["The learned potential PET-OMat, first guess at the structure, which DFT may not use (12 atoms): 11 s on 4 vCPUs (AMD EPYC).", "Our DFT code, r²SCAN+U single point, 10 runs (spin-polarised): from 10 s (12 atoms, 64 k-points, light settings) to 32 s (24 atoms, 32 k-points, light settings) on 4 vCPUs (Intel Xeon), summing to 2.6 min.", "Our DFT code, r²SCAN+U single point, 2 runs (24 atoms, 36 k-points, spin-polarised, light settings): 8 to 9 s each on 16 vCPUs (Intel Xeon).", "Our DFT code, r²SCAN+U relaxation (12 atoms, 49 k-points, spin-polarised, 6 steps): 18 s on 4 vCPUs (Intel Xeon).", "Our DFT code, r²SCAN+U relaxation, 3 runs (spin-polarised): from 6 s (12 atoms, 243 k-points, 2 steps) to 59 s (24 atoms, 100 k-points, 4 steps) on 16 vCPUs, summing to 77 s.", "Our DFT code, r²SCAN+U single point with band energies, 3 runs (24 atoms, spin-polarised): from 7 s (20 k-points, bands at 12 k-points) to 72 s (100 k-points, bands at 68 k-points) on 16 vCPUs, summing to 1.7 min.", "Our DFT code, r²SCAN+U+SOC single point with band energies, 2 runs (24 atoms, 20 k-points): 17 s (bands at 12 k-points) and 61 s (with a search for the band edges over many further k-points) on 16 vCPUs.", "Together these used 85 vCPU-minutes."]}}